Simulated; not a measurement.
{"material": "ZrO2 with Sc on 9.38% of the cation sites and V on 9.38% of the cation sites, stress-free", "series": ["Fluorite oxides with 3 Sc on cation sites and 3 V on cation sites, in a cell of 32 formula units, stress-free: the host changes", "ZrO2 with 3 X on cation sites and 3 V on cation sites, in a cell of 32 formula units, stress-free: the element X changes", "ZrO2 with n Sc on cation sites and n V on cation sites, in a cell of 32 formula units, stress-free: the number n changes"], "method": "Plane-wave PAW DFT in our DFT code, with static nuclei, in a neutral periodic cell of 32 formula units, Zr26Sc3V3O64. Structures were searched with the learned potential PET-MAD, which also proposed the steps, and relaxed on r²SCAN+rVV10's forces at the k-point (¼, ¼, ¼). Values in r²SCAN, PBEsol and LDA are each relaxed again in that functional, on its own lattice, and HSE06's are single points on the r²SCAN+rVV10 structures. Energies, gaps and charges are taken on four k-points that include Γ, after a search for lower electronic states, which also tries spin in the main method, and in the others if the gap is narrow. A gap is between the last filled and the first empty level there, a defect's included. The smooth cutoff is centred at 570 eV, or 510 eV in HSE06. The cell's edges are free and its angles held, but for the monoclinic phase's own. The polar phase's long axis is a, its polar and spacer layers alternate along b, and its polar axis is c. Space groups are those of the pure oxides. Each phase was tested for a plateau by relaxing its atoms further, towards 0.001 eV/Å, and then its cell if they moved, and any fall of over 0.5 meV per formula unit was kept. The cations are in one fixed quasi-random arrangement. Coordinations are Hoppe's effective ones, with their weighted bond lengths. The search for the tetragonal phase leans against forms in which Hf and Zr lose their eighth bond, and of two searches for a sevenfold phase, one that keeps it whole is preferred to one that half collapses. Two cells' levels are lined up by the mean electrostatic potential at their O atoms. There is no vibrational, surface or interface energy.", "known_errors": ["The checks against measurements give mean differences, for r²SCAN+rVV10 unless another method is named. Our marks were set beforehand. A value's is in brackets, and changes between compositions or stresses have to be within 50% of their size, with 80% going the right way.", "The polar phase's lattice constants, against measured ones of HfO2 with Ce, Y or Zr and of ZrO2: 0.6% off on 16 values (mark 1%). This met our marks.", "The HSE06 gap, against a film of Hf0.5Zr0.5O2: 6% too high on 1 value (mark 10%). This met our marks.", "The tetragonal phase's energy over the monoclinic's at 0 K, against the heats of that change in hot HfO2 and ZrO2: 28% too high on 2 values (mark 30%); the change is 98% off. This missed our marks.", "Whether the dopants with which one lab found a high remanent polarisation (Y, La, Sr, Ba, Nd, Sm and Er) favour polar over monoclinic HfO2, at 6.25%, more than those with a low one (Al, Ga, In, Mg, Co and Ni): 42 of 42 pairs go the right way. This met our marks. The order within either group wasn't tested.", "Which way HfO2's phases move with more Y, Sr, Ba, Mg or Ce, against experiment: 5 of 6 go the right way. This met our marks. The wrong one is Mg's.", "Other dopants weren't checked, nor the effects of vacancies or strain.", "VASP's r²SCAN+rVV10 differs by 6% on 23 energies (of 36 meV per formula unit on average).", "In undoped crystals, on 33 energies (of 47 meV per formula unit on average), the differences from the RPA are 6% for r²SCAN+rVV10, 33% for r²SCAN, 13% for PBEsol, 35% for LDA and 50% for HSE06.", "A doped cell's stress-free phases are searched twice, the second time harder. So a lower form may remain.", "Another quasi-random arrangement of the dopants changed 84 energies between phases by 24% on average, and 28 meV per formula unit at most."], "energy_over_the_polar_phase_meV_per_formula_unit": {"monoclinic (P2₁/c)": {"r²SCAN+rVV10": -23.9, "r²SCAN": -37.3, "PBEsol": -38.9, "LDA": -30.0, "HSE06": -48.4, "methods_agree_on_the_sign": "yes"}, "antipolar orthorhombic (Pbca)": {"r²SCAN+rVV10": 18.3, "r²SCAN": 29.4, "PBEsol": 17.3, "LDA": 6.0, "HSE06": 41.9, "methods_agree_on_the_sign": "yes"}, "tetragonal (P4₂/nmc)": {"r²SCAN+rVV10": -33.9, "r²SCAN": -31.1, "PBEsol": -25.5, "LDA": -34.3, "HSE06": -32.8, "methods_agree_on_the_sign": "yes"}}, "lowest_of_these": {"r²SCAN+rVV10": "tetragonal", "r²SCAN": "monoclinic", "PBEsol": "monoclinic", "LDA": "tetragonal", "HSE06": "monoclinic"}, "r²SCAN+rVV10_over_the_polar_phase_in_two_other_quasi_random_arrangements_searched_once_meV_per_formula_unit": ["no polar phase was found", {"monoclinic": -20.4, "antipolar": 14.3, "tetragonal": -8.9}], "changes": {"from": "ZrO2, stress-free", "the monoclinic (P2₁/c) phase's energy over the polar phase's, in meV per formula unit": {"r²SCAN+rVV10": 10.3, "r²SCAN": 13.1, "PBEsol": 13.8, "LDA": 9.5, "HSE06": 14.3, "methods_agree_on_the_sign": "yes"}, "the antipolar orthorhombic (Pbca) phase's energy over the polar phase's, in meV per formula unit": {"r²SCAN+rVV10": 32.1, "r²SCAN": 39.4, "PBEsol": 28.5, "LDA": 19.2, "HSE06": 49.3, "methods_agree_on_the_sign": "yes"}, "the tetragonal (P4₂/nmc) phase's energy over the polar phase's, in meV per formula unit": {"r²SCAN+rVV10": -60.7, "r²SCAN": -61.5, "PBEsol": -51.5, "LDA": -44.4, "HSE06": -64.5, "methods_agree_on_the_sign": "yes"}, "the polar phase's gap, in eV": {"r²SCAN+rVV10": -2.38, "r²SCAN": -2.32, "PBEsol": -2.07, "LDA": -2.15, "HSE06": -2.34, "methods_agree_on_the_sign": "yes"}, "the polar phase's last filled and first empty levels, in eV": {"HSE06": [0.07, -2.27]}}, "phases": {"polar orthorhombic (Pca2₁)": {"search": "PET-MAD relaxed 51 starts, of which 51 kept this phase, and r²SCAN+rVV10 refined 4.", "r²SCAN+rVV10": {"a_b_c_A": [5.29, 5.023, 5.069], "volume_per_cation_site_A3": 33.68, "by_element": {"Sc": {"coordination": 6.2, "bond_A": 2.138, "bader_charge_e": 2.13}, "Zr": {"coordination": 6.5, "bond_A": 2.133, "bader_charge_e": 2.69}, "V": {"coordination": 4.3, "bond_A": 1.811, "bader_charge_e": 2.35}, "O": {"coordination": 3.1, "bond_A": 2.083, "bader_charge_e": -1.3}}, "mean_anion_shifts_from_fluorite_A": {"tetragonal_along_a": 0.388, "polar_along_c": 0.233, "antipolar_along_c": 0.267}, "rms_shift_from_the_pure_phase_A": 0.19}, "r²SCAN": {"a_b_c_A": [5.313, 5.036, 5.084]}, "PBEsol": {"a_b_c_A": [5.277, 5.014, 5.058]}, "LDA": {"a_b_c_A": [5.218, 4.976, 5.014]}, "gap_eV": {"r²SCAN+rVV10": 2.02, "r²SCAN": 2.08, "PBEsol": 1.8, "LDA": 1.75, "HSE06": 3.18}}, "monoclinic (P2₁/c)": {"search": "PET-MAD relaxed 51 starts, of which 51 kept this phase, and r²SCAN+rVV10 refined 2.", "r²SCAN+rVV10": {"a_b_c_A": [5.345, 5.105, 5.142], "angles_deg": [90.0, 90.0, 98.5], "volume_per_cation_site_A3": 34.69, "by_element": {"Sc": {"coordination": 6.1, "bond_A": 2.127, "bader_charge_e": 2.12}, "Zr": {"coordination": 6.5, "bond_A": 2.128, "bader_charge_e": 2.68}, "V": {"coordination": 4.4, "bond_A": 1.817, "bader_charge_e": 2.36}, "O": {"coordination": 3.1, "bond_A": 2.08, "bader_charge_e": -1.3}}}, "r²SCAN": {"a_b_c_A": [5.365, 5.121, 5.152], "angles_deg": [90.0, 90.0, 98.6]}, "PBEsol": {"a_b_c_A": [5.321, 5.095, 5.147], "angles_deg": [90.0, 90.0, 99.0]}, "LDA": {"a_b_c_A": [5.246, 5.047, 5.121], "angles_deg": [90.0, 90.0, 99.2]}, "gap_eV": {"r²SCAN+rVV10": 2.31, "r²SCAN": 2.35, "PBEsol": 2.0, "LDA": 1.71, "HSE06": 3.44}, "last_filled_and_first_empty_levels'_shifts_from_the_polar_phase_eV": {"HSE06": [0.04, 0.3]}}, "antipolar orthorhombic (Pbca)": {"search": "PET-MAD relaxed 51 starts, of which 51 kept this phase, and r²SCAN+rVV10 refined 2.", "r²SCAN+rVV10": {"a_b_c_A": [5.221, 4.986, 5.053], "volume_per_cation_site_A3": 32.89, "by_element": {"Sc": {"coordination": 6.7, "bond_A": 2.158, "bader_charge_e": 2.13}, "Zr": {"coordination": 6.8, "bond_A": 2.141, "bader_charge_e": 2.68}, "V": {"coordination": 5.0, "bond_A": 1.89, "bader_charge_e": 2.34}, "O": {"coordination": 3.3, "bond_A": 2.105, "bader_charge_e": -1.3}}}, "r²SCAN": {"a_b_c_A": [5.233, 5.002, 5.07]}, "PBEsol": {"a_b_c_A": [5.21, 4.978, 5.042]}, "LDA": {"a_b_c_A": [5.169, 4.939, 4.996]}, "gap_eV": {"r²SCAN+rVV10": 2.04, "r²SCAN": 2.01, "PBEsol": 1.78, "LDA": 1.8, "HSE06": 3.18}, "last_filled_and_first_empty_levels'_shifts_from_the_polar_phase_eV": {"HSE06": [-0.04, -0.04]}}, "tetragonal (P4₂/nmc)": {"search": "PET-MAD relaxed 51 starts, of which 51 kept this phase, and r²SCAN+rVV10 refined 3.", "r²SCAN+rVV10": {"a_b_c_A": [5.09, 5.204, 5.05], "volume_per_cation_site_A3": 33.44, "by_element": {"Sc": {"coordination": 6.4, "bond_A": 2.148, "bader_charge_e": 2.14}, "Zr": {"coordination": 6.4, "bond_A": 2.138, "bader_charge_e": 2.69}, "V": {"coordination": 4.0, "bond_A": 1.748, "bader_charge_e": 2.32}, "O": {"coordination": 2.9, "bond_A": 2.061, "bader_charge_e": -1.3}}, "rms_shift_from_the_pure_phase_A": 0.24, "share_of_Hf_and_Zr_with_eight_bonds_of_those_that_vacancies_allow": 0.88}, "r²SCAN": {"a_b_c_A": [5.104, 5.23, 5.059]}, "PBEsol": {"a_b_c_A": [5.082, 5.184, 5.039]}, "LDA": {"a_b_c_A": [5.038, 5.115, 5.003]}, "gap_eV": {"r²SCAN+rVV10": 2.55, "r²SCAN": 2.58, "PBEsol": 2.26, "LDA": 2.19, "HSE06": 3.7}, "last_filled_and_first_empty_levels'_shifts_from_the_polar_phase_eV": {"HSE06": [-0.05, 0.47]}}, "non-polar orthorhombic (Pbcn)": {"search": "PET-MAD relaxed 51 starts, of which 51 kept this phase, and r²SCAN+rVV10 refined 2.", "not_found": "In r²SCAN+rVV10 it relaxed to a structure nearer to the tetragonal phase. It ended 0.29 Å rms from the pure tetragonal phase, with 1 atom over 0.7 Å from its sites, and 13% of the way to the antipolar phase. That end lies at -8.6 meV per formula unit from the polar phase."}}, "r²SCAN+rVV10_structure_of_the_polar_phase": {"cell_A": [[10.58, 0.0, 0.0], [0.0, 10.047, 0.0], [0.0, 0.0, 10.138]], "fractional_positions": {"Sc": "0.0174 0.0113 0.0010; 0.4884 0.2422 0.2654; 0.5182 0.5042 0.5078", "Zr": "0.0167 0.0063 0.4991; 0.9883 0.2440 0.2544; 0.9888 0.2442 0.7494; 0.0234 0.5096 0.0001; 0.0079 0.5069 0.4934; 0.9867 0.7502 0.2527; 0.9836 0.7425 0.7465; 0.2358 0.0138 0.2441; 0.2303 0.0123 0.7548; 0.2669 0.2444 0.9955; 0.2722 0.2409 0.4998; 0.2377 0.5115 0.7457; 0.2707 0.7418 0.0017; 0.2602 0.7339 0.4888; 0.5166 0.0201 0.0055; 0.5146 0.0031 0.4953; 0.4878 0.2400 0.7499; 0.5244 0.5171 0.9883; 0.4931 0.7471 0.2520; 0.7365 0.0131 0.2476; 0.7477 0.9959 0.7631; 0.7665 0.2450 0.9955; 0.7648 0.2329 0.5089; 0.7360 0.5124 0.7446; 0.7743 0.7418 0.9979; 0.7599 0.7286 0.4856", "V": "0.2242 0.4987 0.2606; 0.4558 0.7604 0.7505; 0.7048 0.4840 0.2544", "O": "0.1385 0.1561 0.1273; 0.1165 0.1439 0.3754; 0.1370 0.1441 0.6249; 0.1209 0.1479 0.8747; 0.0625 0.4176 0.1891; 0.1812 0.4079 0.4141; 0.0708 0.4090 0.6716; 0.1870 0.4115 0.9233; 0.1723 0.6214 0.1346; 0.1069 0.6406 0.3746; 0.1369 0.6429 0.6221; 0.1177 0.6494 0.8773; 0.0731 0.9101 0.1731; 0.1805 0.9042 0.4218; 0.0726 0.9071 0.6733; 0.1852 0.9094 0.9270; 0.3853 0.1274 0.1287; 0.3677 0.1002 0.3781; 0.3874 0.0994 0.6283; 0.3677 0.1066 0.8784; 0.3087 0.3825 0.1803; 0.4298 0.3394 0.4326; 0.3203 0.3415 0.6775; 0.4347 0.3461 0.9260; 0.4233 0.6409 0.1026; 0.3416 0.6017 0.3460; 0.3902 0.6162 0.6212; 0.3677 0.6125 0.8662; 0.3257 0.8560 0.1668; 0.4263 0.8342 0.4274; 0.3169 0.8357 0.6815; 0.4339 0.8457 0.9024; 0.6383 0.1498 0.1262; 0.6162 0.1406 0.3810; 0.6394 0.1145 0.6302; 0.6171 0.1464 0.8777; 0.5663 0.4135 0.1819; 0.6840 0.4002 0.4086; 0.5788 0.3913 0.6689; 0.6853 0.4106 0.9234; 0.6707 0.6220 0.1283; 0.6062 0.6295 0.3667; 0.6466 0.6249 0.6100; 0.6148 0.6515 0.8644; 0.5693 0.9121 0.1730; 0.6716 0.8970 0.4173; 0.5584 0.8695 0.6808; 0.6780 0.9119 0.9349; 0.8852 0.1239 0.1282; 0.8644 0.1040 0.3784; 0.8904 0.1053 0.6271; 0.8654 0.1145 0.8744; 0.8112 0.3758 0.1816; 0.9305 0.3345 0.4329; 0.8211 0.3403 0.6769; 0.9366 0.3440 0.9323; 0.9232 0.6431 0.1020; 0.8537 0.5987 0.3552; 0.8885 0.6067 0.6163; 0.8690 0.6060 0.8678; 0.8198 0.8516 0.1741; 0.9278 0.8405 0.4283; 0.8138 0.8377 0.6679; 0.9225 0.8575 0.9070"}}, "run_times": ["one phase's search with PET-MAD, and its r²SCAN+rVV10 relaxations in our DFT code, 20 runs (96 atoms): 145 to 441 s each on 8 vCPUs (AMD EPYC, AMD EPYC 9755, Intel Xeon).", "tighter r²SCAN+rVV10 relaxations of the phases in our DFT code, 11 runs (96 atoms): 48 to 79 s each on 8 vCPUs (AMD EPYC 9755).", "r²SCAN+rVV10 single points in our DFT code, with a search for lower electronic states and Bader charges (96 atoms): 1,880 s on 8 vCPUs (AMD EPYC 9755).", "the phases, bands and saddle relaxed again in r²SCAN, in our DFT code, with steps from PET-MAD (96 atoms): 3,381 s on 8 vCPUs (AMD EPYC 9755).", "tighter r²SCAN relaxations of the phases in our DFT code (96 atoms): 230 s on 8 vCPUs (AMD EPYC 9755).", "r²SCAN single points in our DFT code, with a search for lower electronic states (96 atoms): 483 s on 8 vCPUs (AMD EPYC 9755).", "the phases, bands and saddle relaxed again in PBEsol, in our DFT code, with steps from PET-MAD (96 atoms): 795 s on 8 vCPUs (AMD EPYC 9755).", "tighter PBEsol relaxations of the phases in our DFT code (96 atoms): 266 s on 8 vCPUs (AMD EPYC 9755).", "PBEsol single points in our DFT code, with a search for lower electronic states (96 atoms): 140 s on 8 vCPUs (AMD EPYC 9755).", "the phases, bands and saddle relaxed again in LDA, in our DFT code, with steps from PET-MAD (96 atoms): 1,204 s on 8 vCPUs (AMD EPYC 9755).", "tighter LDA relaxations of the phases in our DFT code (96 atoms): 151 s on 8 vCPUs (Intel Xeon 6975P-C).", "LDA single points in our DFT code, with a search for lower electronic states (96 atoms): 128 s on 8 vCPUs (AMD EPYC 9755).", "HSE06 single points in our DFT code, with a search for lower electronic states (96 atoms): 52 s on one H100.", "r²SCAN+rVV10 single points in our DFT code, with a search for lower electronic states (96 atoms): 228 s on 8 vCPUs (AMD EPYC 9755)."]}